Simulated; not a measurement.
{"formula": "Ba8RhAu2Ga", "space_group": "Cmmm", "property": "relaxed structure and formation energy", "method": {"name": "r²SCAN", "program": "dft", "known_error": "On alloys and other crystals with few anions or none in our tests, it missed measured formation enthalpies by 0.05 eV per atom and volumes by 1.5% on average. Its competing phases and elements may have used any of our builds. Put on one zero, their energies agreed within 0.13 meV per atom in nine of ten, but about one magnetic run in fifty ended in another state."}, "notes": ["The values with spin–orbit coupling rest on a further run, with no atom moved. All the others leave it out.", "The hull is built from a list of measured and predicted phases of these elements, in the same method. Most of those were relaxed by a learned potential and then loosely by DFT, which in a few left the potential's cell as it was.", "In our tests the cohesive energies of 22 transition metals missed by 0.4 eV per atom on average, and a compound carries its elements' errors in proportion.", "The states at the Fermi level are averaged over about 0.1 eV.", "A label such as Ba1 counts that element's sites, in the structure's order.", "The formation energy is relative to bcc Ba, fcc Rh, fcc Au and α-Ga.", "Our list of phases has no other structure of this formula, so none was compared."], "structure": {"cell": {"a": 10.741, "b": 10.954, "c": 9.796}, "sites": [["Ba", "4i", 0, 0.2873, 0], ["Ba", "4j", 0, 0.302, 0.5], ["Ba", "8o", 0.1924, 0, 0.2276], ["Rh", "2a", 0, 0, 0], ["Au", "4l", 0, 0.5, 0.2465], ["Ga", "2d", 0, 0, 0.5]], "relaxed_in": "r²SCAN", "before_relaxation": {"source": "a calculated one from the Alexandria database", "space_group": "P2/m", "cell": {"a": 7.652, "b": 9.83, "c": 7.787, "beta": 90.83}, "sites": [["Ba", "2m", 0.2667, 0, 0.6915], ["Ba", "2n", 0.28, 0.5, 0.6774], ["Ba", "4o", 0.2119, 0.2291, 0.1749], ["Rh", "1a", 0, 0, 0], ["Au", "2l", 0.5, 0.2473, 0.5], ["Ga", "1b", 0, 0.5, 0]]}}, "values": {"formation_energy_eV_per_atom": -0.396, "energy_above_hull_meV_per_atom": 60, "cohesive_energy_eV_per_atom": 3.01, "band_gap_eV": 0.0, "states_at_fermi_level_per_eV_per_atom": 0.82, "unenhanced_sommerfeld_coefficient_mJ_per_K2_per_mol_of_atoms": 1.93, "density_g_per_cm3": 4.8, "volume_Å3_per_atom": 48.02, "magnetic_order": "none", "formation_energy_with_spin_orbit_eV_per_atom": -0.392, "band_gap_with_spin_orbit_eV": 0.0, "states_at_fermi_level_with_spin_orbit_per_eV_per_atom": 0.81, "dimensions_of_bonding": 3, "is_polar": false, "nearest_neighbours_Å": {"Ba–Rh": 3.04, "Ba–Au": 3.3, "Ba–Ga": 3.31}, "neighbours": {"Ba1": "1 Rh at 3.15 Å and 2 Au at 3.36 Å", "Ba2": "2 Au at 3.30 Å and 1 Ga at 3.31 Å", "Ba3": "1 Rh at 3.04 Å, 1 Au at 3.31 Å and 1 Ga at 3.37 Å", "Rh": "6 Ba (4 at 3.04 and 2 at 3.15 Å) [octahedron, angles 86 to 94°]", "Au": "6 Ba (2 at 3.30, 2 at 3.31 and 2 at 3.36 Å) [octahedron, angles 82 to 95°]", "Ga": "6 Ba (2 at 3.31 and 4 at 3.37 Å) [octahedron, angles 75 to 105°]"}, "lowest_mixture_of_other_formulas": [{"formula": "Ba3Au", "space_group": "P6_322", "share_of_atoms": 0.667, "formation_energy_eV_per_atom": -0.436, "structure_is_from": "our own calculations"}, {"formula": "BaRhGa", "space_group": "P4/nmm", "share_of_atoms": 0.209, "formation_energy_eV_per_atom": -0.653, "structure_is_from": "OQMD"}, {"formula": "Ba6Rh", "space_group": "Pnma", "share_of_atoms": 0.095, "formation_energy_eV_per_atom": -0.163, "structure_is_from": "Alexandria"}, {"formula": "Ba8Ga7", "space_group": "P2_13", "share_of_atoms": 0.029, "formation_energy_eV_per_atom": -0.468, "structure_is_from": "the Materials Project"}], "energy_above_that_mixture_meV_per_atom": 60}, "notes_on_the_results": {"notes": ["DFT reaches this structure both by itself and after a learned potential has taken the relaxation's first steps. No distortion of lower symmetry was looked for, except any that an order of spins or orbitals brings, so the crystal may be unstable against one.", "The crystal's relaxation began in space group P2/m with 12 atoms in the primitive cell, and ended within 0.03 Å of the higher symmetry of space group Cmmm.", "No lower state came from starting with parallel or opposed spins."]}, "run_times": {"relaxation_and_ground_state": ["The learned potential PET-MAD, first guess at the structure, which DFT may not use (12 atoms): 14 s on 4 vCPUs (AMD EPYC).", "r²SCAN single point, 5 runs (12 atoms): from 23 s (60 k-points, light settings) to 2.6 min (3×3×3 k-mesh, spin-polarised) on 4 vCPUs (AMD EPYC), summing to 5.1 min.", "r²SCAN single point, 5 runs (spin-polarised, light settings): from 17 s (12 atoms, 60 k-points) to 2.1 min (24 atoms, 30 k-points) on 16 vCPUs (AMD EPYC), summing to 4.8 min.", "r²SCAN relaxation, 5 runs (12 atoms): from 12 s (36 k-points, 4 steps) to 32 s (72 k-points, 6 steps) on 16 vCPUs (AMD EPYC), summing to 1.9 min.", "r²SCAN single point with band energies (12 atoms, 90 k-points, bands at 138 k-points): 27 s on 16 vCPUs (AMD EPYC).", "r²SCAN single point with density of states (12 atoms, 32 k-points, 256-point k-mesh for the density of states): 20 s on 16 vCPUs (AMD EPYC).", "r²SCAN+SOC single point with density of states (12 atoms, 32 k-points, 256-point k-mesh for the density of states): 68 s on 16 vCPUs (AMD EPYC).", "Together these used 2.6 vCPU-hours."]}}